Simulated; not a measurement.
{"formula": "NaCeP2Se6", "space_group": "P2_1/c", "property": "relaxed structure and ground state", "method": {"name": "PBEsol", "program": "dft", "in_general": "The crystal is relaxed with density functional theory in a plane-wave PAW code, using PBEsol, a GGA functional, with spin. DFT starts from a learned potential's guess (PET-MAD or PET-OMat) where that lies near the starting structure, and from the starting structure too where the guess goes far. A few collinear magnetic orders are tried wherever a moment survives, and the relaxation keeps the starting symmetry unless such an order lowers it. All this is at 0 K, for perfectly ordered crystals, without zero-point energy, spin–orbit coupling, a Hubbard U or long-range dispersion forces.", "caveats": ["The ground state's runs didn't search the filling of the open d or f shell, so a state of lower energy, perhaps with a gap, may have been missed."]}, "notes": ["Ce's 4f electrons are in the valence. Functionals often place such levels poorly, and we haven't tested PBEsol on them."], "caution": "Some of these results are doubtful; see the notes after them.", "values": {"volume_Å3_per_atom": 24.74, "density_g_per_cm3": 4.69, "formation_energy_eV_per_atom": -0.729, "band_gap_eV": 0.08, "least_direct_gap_eV": 0.09, "magnetic_order": "ferromagnetic", "net_spin_moment_μB_per_formula_unit": 1.0, "largest_atomic_spin_moment_μB": 0.96}, "structure": {"cell": {"a": 12.044, "b": 7.657, "c": 11.557, "beta": 111.79}, "sites": [["Na", "4e", 0.1424, 0.1059, 0.3713], ["Ce", "4e", 0.3423, 0.606, 0.5868], ["P", "4e", 0.1951, 0.6145, 0.2474], ["P", "4e", 0.3216, 0.0982, 0.7472], ["Se", "4e", 0.0912, 0.5036, 0.3489], ["Se", "4e", 0.1127, 0.706, 0.054], ["Se", "4e", 0.2051, 0.2074, 0.1222], ["Se", "4e", 0.3141, 0.6764, 0.8532], ["Se", "4e", 0.4099, 0.1962, 0.9391], ["Se", "4e", 0.452, 0.5327, 0.1817]], "relaxed_in": "PBEsol", "starting_structure": "a measured one from the Crystallography Open Database", "before_relaxation": {"space_group": "P2_1/c", "cell": {"a": 12.142, "b": 7.698, "c": 11.74, "beta": 111.55}, "sites": [["Na", "4e", 0.1402, 0.1071, 0.3767], ["Ce", "4e", 0.3431, 0.6059, 0.5885], ["P", "4e", 0.1934, 0.6123, 0.249], ["P", "4e", 0.3186, 0.0991, 0.7478], ["Se", "4e", 0.0863, 0.5017, 0.3432], ["Se", "4e", 0.1132, 0.7015, 0.0594], ["Se", "4e", 0.2031, 0.2074, 0.1269], ["Se", "4e", 0.3101, 0.6794, 0.8541], ["Se", "4e", 0.4062, 0.1951, 0.9365], ["Se", "4e", 0.4485, 0.5257, 0.182]]}}, "measured": ["Measured at an unlisted temperature: a = 12.142 Å, b = 7.698 Å, c = 11.740 Å and β = 111.55° (Aitken et al., Inorganic Chemistry, 2001; COD 4317421). The relaxed volume is 3.0% smaller. In the measured cell, the relaxed fractional coordinates put every atom within 0.08 Å of its measured place."], "notes_on_the_results": {"notes": ["Relaxed NaCeP₂Se₆: space group P2_1/c, 40 atoms in the primitive cell, 24.74 Å³ per atom, 4.69 g/cm³", "Neighbours: Na has 8 Se at 3.05 to 3.57 Å [1 more Se at 4.24 Å]. Ce has 9 Se at 3.01 to 3.34 Å. P1 and P2 have 3 Se at 2.18 to 2.22 Å and 1 P at 2.23 Å. Se1 and Se3 have 1 P at 2.18 Å, 2 Na at 3.07 to 3.33 Å and 1 Ce at 3.03 to 3.34 Å. Se2 has 1 P at 2.20 Å, 1 Ce at 3.01 Å and 2 Na at 3.29 and 3.57 Å. Se4 and Se5 have 1 P at 2.19 to 2.21 Å, 1 Na at 3.05 to 3.38 Å and 2 Ce at 3.08 to 3.26 Å. Se6 has 1 P at 2.22 Å and 2 Ce at 3.08 and 3.09 Å. The shortest Ce–P distance is 3.66 Å and Na–P 3.76 Å.", "Formation energy: −0.729 eV per atom, from bcc Na (space group Im-3m), fcc Ce (space group Fm-3m), black P (space group Cmce; measured enthalpies usually start from red P or else from white P, which lies higher) and trigonal Se (space group P3_121).", "Magnetism: undecided, since the lowest states are too close to rank with confidence. One has opposed spins and no net moment, and the results here are for another, which is ferromagnetic, with a net moment of 1.00 μB per formula unit (μ₀M = 0.047 T). The pairs that Se bridges at over 140° are Ce–Se–Ce at 6.18 Å (154°). The moments within atomic spheres, whose radii are about 0.4 of each atom's shortest bond and so grow with it, are Ce 0.96 μB.", "This is the lowest state found from 14 collinear starts. On the structure relaxed from parallel spins, rougher runs with fewer k-points give the states these energies in meV per Ce, by the share of Ce–Ce pairs that are opposed: none at 5.17 Å, none at 5.72 Å, none at 6.18 Å and all at 7.90 Å, −10.1; all at 5.17 Å, none at 5.72 Å, all at 6.18 Å and all at 7.90 Å, −8.9; all at 5.17 Å, none at 5.72 Å, all at 6.18 Å and none at 7.90 Å, −8.9; all at 5.17 Å, all at 5.72 Å, none at 6.18 Å and none at 7.90 Å, −8.0; parallel, 0. With the full k-points, and relaxed only where that promised a gain, the best other state lies 0.1 meV per Ce higher. The list leaves out further states, from −8.0 up.", "Band gap (PBEsol): 0.08 eV, indirect, from Γ to a point near k = (0, 0.31, 0). At their nearest, the two edges' k-points lie 0.25 Å⁻¹ apart. Both edges belong to the majority spin. The least direct gap within one spin is 0.09 eV, at a point near k = (0, 0.28, 0). Here k is in the reciprocal axes of the conventional cell."]}, "run_times": {"this_calculation": ["The learned potential PET-MAD, first guess at the structure, which DFT may not use (40 atoms): 13 s on 4 vCPUs (Intel Xeon).", "PBEsol single point, 5 runs: from 28 s (40 atoms, 36 k-points, light settings) to 18 min (80 atoms, 18 k-points, spin-polarised, light settings) on 16 vCPUs, summing to 32 min.", "PBEsol single point, 17 runs (spin-polarised): from 7.3 min (40 atoms, 36 k-points, light settings) to 2.1 h (80 atoms, 60 k-points) on 32 vCPUs, summing to 10 h.", "PBEsol relaxation, 2 runs (40 atoms, spin-polarised): 9.6 min (24 k-points, 9 steps) and 10 min (48 k-points, 5 steps) on 16 vCPUs (AMD EPYC).", "PBEsol relaxation (80 atoms, 24 k-points, spin-polarised, 2 steps): 57 min on 32 vCPUs (AMD EPYC).", "PBEsol single point, with its SCF unconverged, 9 runs (spin-polarised): from 2.8 min (40 atoms, 36 k-points, light settings) to 21 min (40 atoms, 96 k-points) on 16 vCPUs, summing to 1.7 h.", "PBEsol single point, with its SCF unconverged (80 atoms, 60 k-points, spin-polarised): 21 min on 32 vCPUs (AMD EPYC).", "PBEsol relaxation, with its SCF unconverged (80 atoms, 24 k-points, spin-polarised): 13 min on 16 vCPUs (AMD EPYC).", "PBEsol single point with band energies (40 atoms, 120 k-points, bands at 96 k-points, spin-polarised): 36 min on 16 vCPUs (Intel Xeon).", "PBEsol single point with band energies, 2 runs (40 atoms, 120 k-points, spin-polarised): 29 min (bands at 15 k-points) and 32 min (bands at 96 k-points) on 32 vCPUs (AMD EPYC).", "Together these used 463 vCPU-hours."]}}